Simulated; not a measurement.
{"formula": "MnAl2Sb2(PO4)6", "space_group": "P2_1/c", "property": "effective masses", "method": {"name": "r²SCAN+U without spin–orbit coupling or phonons, as the bare bands' conductivity masses, averaged over each edge's carriers at 300 K", "program": "The DFT code and BoltzTraP2 26.3.1", "known_error": "We have no test on magnets, whose masses depend strongly on the functional and the U."}, "notes": ["A carrier's mass is the harmonic mean over directions.", "The distance to the next band is the least at one k-point, among the states within 0.1 eV of the edge.", "A density-of-states mass is that of one band with both spins which would hold as many carriers.", "The moments are held in their order, which a real crystal may have lost at 300 K. Another order, even of nearly the same energy, can halve or double a heavy mass.", "Values are capped at 50 mₑ. A heavier mass is only rough, and the interpolation's noise can make it far too light.", "These masses can depend strongly on the U, and with the same U two codes differed by a quarter in one of our tests. Real carriers in such a crystal may hop as small polarons, which are left out.", "The remaining notes are on the crystal's structure and ground state.", "In our tests on oxides of divalent Mn or Ni, the gap in r²SCAN with a U was mostly too narrow, by up to 1.8 eV.", "r²SCAN+U can choose the wrong magnetic order, or give one to a crystal that really has none."], "caution": "The crystal's structure or ground state is in some doubt; see the notes after the results.", "values": {"electron_mass_mₑ": 0.76, "electron_masses_by_direction_mₑ": {"along b": 0.55, "at 5° from the normal to the ab plane": 0.63, "at 5° from a": 1.8}, "electron_density_of_states_mass_mₑ": 0.7, "effective_density_of_conduction_states_at_300_K_per_cm3": 1.5e+19, "conduction_bottom_at": "Γ", "distance_to_the_next_conduction_band_of_its_spin_eV": 0.1, "distance_to_the_conduction_bottom_of_the_other_spin_eV": 0.01, "hole_mass_mₑ": 2.9, "hole_masses_by_direction_mₑ": {"along c": 1.6, "along b": 2.6, "along a": "over 50"}, "hole_density_of_states_mass_mₑ": 2.1, "effective_density_of_valence_states_at_300_K_per_cm3": 7.8e+19, "valence_top_at": "Γ", "distance_to_the_next_valence_band_of_its_spin_eV": 0.04, "distance_to_the_valence_top_of_the_other_spin_eV": 0.39}, "structure": {"cell": {"a": 11.989, "b": 8.471, "c": 8.487, "beta": 90.09}, "sites": [["Mn", "2a", 0, 0, 0], ["Al", "4e", 0.1396, 0.001, 0.7118], ["Sb", "4e", 0.3579, 0.5003, 0.7767], ["P", "4e", 0.101, 0.1479, 0.3582], ["P", "4e", 0.2408, 0.7115, 0.5007], ["P", "4e", 0.39, 0.1393, 0.6484], ["O", "4e", 0.0104, 0.0685, 0.2577], ["O", "4e", 0.0909, 0.1715, 0.8474], ["O", "4e", 0.0996, 0.1024, 0.5292], ["O", "4e", 0.1579, 0.6037, 0.4161], ["O", "4e", 0.1794, 0.6853, 0.1145], ["O", "4e", 0.2103, 0.0943, 0.275], ["O", "4e", 0.2834, 0.0794, 0.7159], ["O", "4e", 0.3108, 0.6939, 0.8807], ["O", "4e", 0.3313, 0.6074, 0.5791], ["O", "4e", 0.4043, 0.1803, 0.1525], ["O", "4e", 0.4043, 0.1015, 0.472], ["O", "4e", 0.4874, 0.0683, 0.7431]], "relaxed_in": "r²SCAN+U (U = 1.7 eV on Mn)", "starting_structure": "a calculated one from the Alexandria database"}, "ground_state": {"method": "r²SCAN+U", "program": "dft", "energy_above_hull_meV_per_atom": 5, "magnetic_order": "ferromagnetic", "kind_of_order_is_decided_in_this_method": false}, "notes_on_the_results": {"notes": ["Holes, whose edge lies at Γ: 1.57 mₑ along c, 2.61 along b and over 580 along a, with a harmonic mean of 2.93. Their density-of-states mass, that of one band with both spins which would hold as many carriers as all their valleys do, is 2.13 mₑ. At the edge's own wavevector, the next band of its spin lies 0.12 eV lower. Among the states within 0.1 eV of the edge, that vertical distance falls to about 0.04 eV. The other spin's edge lies about 0.39 eV lower.", "The remaining notes are on the crystal's structure and ground state.", "The crystal lies 5 meV per atom above another structure of this formula, one from the Materials Project in space group R-3.", "The magnetic order is undecided, since the lowest states are too close to rank with confidence.", "The gap depends on the order: in r²SCAN+U and on the same k-points, another state, with opposed spins and no net moment, has a gap that is 0.12 eV wider."]}, "run_times": {"this_property": ["r²SCAN+U single point with band energies, 8 runs (70 atoms, 60 k-points, spin-polarised): from 48 s (bands at 25 k-points) to 11 min (bands at 160 k-points) on 16 vCPUs, summing to 48 min.", "BoltzTraP2, band interpolation and Boltzmann transport (70 atoms, 10 bands, 399 irreducible k-points): 3 s on 4 vCPUs (Intel Xeon).", "Together these used 13 vCPU-hours."]}}